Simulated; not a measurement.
{"formula": "K3AuSn4", "space_group": "Pmmn", "property": "Mössbauer parameters", "of": {"nucleus": "197Au"}, "method": {"name": "r²SCAN", "program": "dft", "known_error": "Those of linear gold(I) were 11 to 38% too small, and those of square-planar gold(III) up to 1.9 mm/s off, most of all where the measured one is near zero."}, "notes": ["Spin–orbit coupling is left out, which can move the gradients at and beside Au and Sn. In our tests it moved some heavy elements' by next to nothing, and Bi's in Bi₂Se₃ by over half.", "The line was fitted to shifts from −1.47 to +2.45 mm/s, so one outside that range may be further off.", "The remaining notes are on the crystal's structure and ground state.", "In an intermetallic compound, boride, carbide or silicide of a transition metal, the gap in r²SCAN can be too wide as well as too narrow."], "values": {"sites": {"Au": {"isomer_shift_mm_per_s": null, "quadrupole_splitting_mm_per_s": -4.3, "Vzz_1e21_V_per_m2": -40.3, "asymmetry": 0.2, "Vzz_axis": "along c"}}}, "structure": {"origin_choice": 2, "cell": {"a": 6.995, "b": 12.625, "c": 6.582}, "sites": [["K", "2a", 0.25, 0.25, 0.0616], ["K", "4e", 0.25, 0.005, 0.6698], ["Au", "2b", 0.25, 0.75, 0.8142], ["Sn", "4e", 0.25, 0.6268, 0.1665], ["Sn", "4f", 0.5257, 0.25, 0.5391]], "relaxed_in": "r²SCAN", "starting_structure": "a calculated one from the Materials Project"}, "ground_state": {"method": "r²SCAN", "program": "dft", "energy_above_hull_meV_per_atom": 0, "magnetic_order": "none"}, "notes_on_the_results": {"notes": ["The parameters are for atoms at rest. Velocities are for the γ ray of 77.3 keV. The splitting has the sign of eQVzz, for the ground level's tabulated quadrupole moment Q of +547 mb (Stone, IAEA, INDC(NDS)-0833, 2021).", "At Au the isomer shift comes out as +3.64 mm/s.", "By Löwdin's projections in the DFT code, Au's d orbitals hold 9.74 electrons, and dxy + dx²−y² − (dxz + dyz)/2 − dz² is +0.10, with z along the axis of Vzz. These counts move charge from anions to cations, so they compare only between sites with like neighbours, and to about 0.03 electron. A positive imbalance makes Vzz more positive, but uneven p orbitals, which aren't counted, often outweigh it.", "The isomer shift is against a source in Pt, from the density at the nucleus by a straight line that is fitted to the measured shifts of 12 sites. It misses those by nearly a fifth of their range, so the shift isn't given as a value."]}, "run_times": {"this_property": ["r²SCAN single point with electric field gradients (16 atoms, 64 k-points): 16 s on 4 vCPUs (Intel Xeon).", "r²SCAN single point (16 atoms, 64 k-points): 34 s on 4 vCPUs (AMD EPYC).", "Together these used 3.3 vCPU-minutes."]}}